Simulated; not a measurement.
{"formula": "Ba2Sr2Sn15", "space_group": "R-3m", "property": "Bader charges", "method": {"name": "r²SCAN, with Bader's analysis of the density", "program": "our DFT code", "known_error": "In our tests on over 100 crystals, our DFT code's and VASP's mean charges of an element differed by 0.01 e in the median, and by about 0.3 e at most, in perchlorates, where our DFT code's match a calculation with all the electrons."}, "notes": ["Sites are numbered by element in the order of the structure's list, and are given only where an element's atoms differ by 0.05 e or more.", "A Bader charge is not an oxidation state: in a salt it's usually smaller, and in an alloy it also counts how the atoms share the space.", "Our own script averages the atoms' charges, and gives any maximum of the density on a bond between two like atoms of a non-metal or metalloid to those atoms.", "Electrons between the atoms, as in an electride, count as an atom's unless the density has a maximum there.", "The values leave out spin–orbit coupling.", "The remaining notes are on the crystal's structure and ground state.", "r²SCAN puts grey tin, the reference for Sn, about 0.1 eV per atom too far below white tin, the metal (against the real difference in Mehl et al., arXiv:2010.07168). So a metal's formation energy can be about 0.1 eV too high for each Sn atom, as our fit to measured intermetallics also finds, with a wide scatter. That changes its energy above the hull only where elemental Sn is a competing phase."], "structure": {"cell": {"a": 10.505, "c": 18.585}, "sites": [["Ba", "6c", 0, 0, 0.3494], ["Sr", "6c", 0, 0, 0.105], ["Sn", "9d", 0.5, 0, 0.5], ["Sn", "18f", 0.2904, 0, 0], ["Sn", "18h", 0.1646, 0.8354, 0.4608]], "relaxed_in": "r²SCAN", "starting_structure": "a calculated one from the Alexandria database"}, "values": {"mean_charges_e": {"Ba": 1.29, "Sr": 1.28, "Sn": -0.34}, "charges_of_unlike_sites_e": {"Sn1": -0.41, "Sn2": -0.37, "Sn3": -0.29}, "mean_basin_volumes_Å3": {"Ba": 30.5, "Sr": 20.0, "Sn": 32.7}}, "ground_state": {"method": "r²SCAN", "program": "our DFT code", "energy_above_hull_meV_per_atom": 160, "magnetic_order": "none"}, "run_times": {"this_property": ["Our DFT code, r²SCAN single point with Bader charges (19 atoms, 175 k-points): 30 s on 16 vCPUs (Intel Xeon)."]}}